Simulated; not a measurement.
{"formula": "TaB2", "space_group": "P6/mmm", "property": "dilute substitutional solute", "of": {"solute": "F", "on_the_site_of": "B"}, "method": {"name": "r²SCAN supercell, relaxed in a fixed cell and corrected for its strain", "program": "dft", "known_error": "In pure non-magnetic metals, plain r²SCAN missed 22 measured heats of solution by 0.13 eV on average and up to 0.5, 32 changes of volume by 0.6 Å³ and up to 3.8, with transition metals' the worst, and 18 bindings with a vacancy by 0.07 eV and up to 0.2, and all three heats at saturation were 0.3 to 0.7 eV too high; no compound was checked."}, "notes": ["One atom of F took the place of one of B in a supercell of 81 atoms that repeats every 9.3 Å, and the atoms were relaxed in the fixed cell.", "The values leave out spin–orbit coupling."], "values": {"replaces": "B", "heat_of_solution_from_its_element_eV": 0.57, "chemical_potential_of_the_replaced_atom_for_that_heat_from_its_element_eV": -0.46, "heat_of_solution_at_saturation_eV": 4.46, "change_of_volume_Å3_per_solute_atom": 7.7, "strongest_binding_with_a_neighbouring_vacancy_eV": 1.24, "that_vacancy_is_of": "B"}, "structure": {"cell": {"a": 3.09, "c": 3.306}, "sites": [["Ta", "1a", 0, 0, 0], ["B", "2d", "1/3", "2/3", 0.5]], "relaxed_in": "r²SCAN", "starting_structure": "a measured one from the Crystallography Open Database"}, "ground_state": {"method": "r²SCAN", "program": "dft", "energy_above_hull_meV_per_atom": 65, "magnetic_order": "none"}, "notes_on_the_results": {"notes": ["Its heat of solution on B is 0.57 eV, counted from F₂ molecules. By these energies the host lies above a mixture of other phases, and so can't grow in equilibrium. The conditions that those would set stand in for its growth, with a chemical potential, counted from the element at 0 K, of −0.46 eV for B. At saturation the heat on B is 4.46 eV, with chemical potentials, counted from the elements at 0 K, of −3.90 eV for F and −0.46 eV for B, in equilibrium with solid Ta₅B₁₂ from our own calculations, solid Ta₃B₄ from the Materials Project and solid TaF₅ from the Materials Project. That heat depends on how stable solid Ta₅B₁₂ really is, for which only a predicted structure was used. The higher the heat at saturation, the less dissolves there. The other elements' sites weren't calculated, and may be cheaper. The host lies 65 meV per atom above its competing phases of other formulas, and is taken as level with them for the chemical potentials, which is a convention: setting them by the host and some of those phases could move a heat by many times that much.", "Relaxing moves the nearest atoms: 3 B by 0.08 to 0.19 Å outwards. The F ends 0.94 Å off the site, and as nearest neighbours has 1 B at 1.48 Å. By the cell's stress and the host's bulk modulus, each atom of F would swell the crystal by 7.7 Å³, or 84% of a mean atom's volume. For the fixed cell's strain, 0.05 eV has been taken off its energy there. For a large misfit, larger cells changed the heats by up to 0.2 eV in our three tests, and may change them by more. This state has no moments, and no run started with one on the solute.", "Its binding energy with a vacancy of B at 1.78 Å is 1.24 eV, so they attract. There the F, which is on B, moves 0.89 Å towards the empty site, which is 50% of the way. That is counted from the solute and the vacancy in cells of their own, with every cell corrected for its strain. A lone vacancy takes −1.26 eV on Ta and −1.06 eV on B, in the growth for which the heat of solution is given. With a cost under zero, by these energies the host would lose many such atoms in that growth, and a vacancy is rare only by comparison. The vacancies' order may differ at other chemical potentials. No other form of a vacancy was sought, such as one in which another element's atom has moved in or two neighbours have bonded, and that can be much cheaper.", "With a vacancy of Ta at 2.43 Å, the F moves over half way into the empty site, and the cell lies 1.12 eV under the two apart. That can part into other defects than those two, so it isn't counted as a binding, though it may be bound.", "No site between the atoms was calculated. Each cell was relaxed again after the F, or a lone vacancy's neighbour, had been pushed 0.3 Å off its place, so that no symmetry could hold it. That lowered the cell's energy by 1.44 eV for the lone F on B and 0.06 eV for the pair with a vacancy of B at 1.78 Å, and the results above are for those forms. A lower form may still have been missed. Zero-point motion and the entropy of vibrations are left out."]}, "run_times": {"this_property": ["Choice of a supercell: 3 s on 16 vCPUs (AMD EPYC).", "r²SCAN single point, 6 runs: from 9 s (3 atoms, 7,938 k-points) to 8.4 min (80 atoms, 294 k-points) on 4 vCPUs, summing to 15 min.", "r²SCAN single point, 11 runs: from 43 s (80 atoms, 3×3×3 k-mesh, spin-polarised) to 16 min (80 atoms, 294 k-points) on 16 vCPUs, summing to 46 min.", "r²SCAN relaxation in a fixed cell, 15 runs (3×3×3 k-mesh): from 27 s (81 atoms, 4 steps) to 8.3 min (80 atoms, 5 steps) on 16 vCPUs, summing to 35 min.", "r²SCAN relaxation in a fixed cell, 2 runs (3×3×3 k-mesh): 2.2 min (81 atoms, 4 steps) and 2.3 min (80 atoms, 6 steps) on 4 vCPUs (Intel Xeon).", "Together these used 23 vCPU-hours.", "Its runs, timed or not, include those on the perfect crystal, but not any shared ones behind its elements' energies and its competing phases."]}}